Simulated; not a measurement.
{"formula": "PaSc2Os3", "space_group": "P-3m1", "property": "optical response and colour of a metal", "method": {"name": "r²SCAN", "program": "dft", "known_error": "In our tests on 21 metals, its reflectance near 633 nm missed the measured one by 4 percentage points in the median, but by 19 to 28 in copper, TiN and AuAl₂, and in an earlier test by 38 in VN."}, "notes": ["The spectrum is that of independent particles, without local fields or spin–orbit coupling. The free electrons' damping isn't calculated, but taken as 0.1 eV. The transitions between bands are smeared by 0.1 eV, and their lifetimes, which would smooth peaks and dips, are left out.", "A reflectance is a flat surface's at normal incidence, and the colour is that of its mirror reflection in daylight. They and ε are means over polarisations. The film is free-standing and has that mean ε, and the sunlight is AM1.5G. The sphere is far smaller than the wavelength, and a value for a range is a mean over photon energy.", "Correlation, which makes the electrons of a narrow f band heavier, is left out, so the real plasma energies are probably lower. r²SCAN misplaces the f levels of Pa, so the transitions from or to them are unreliable.", "The lowest plasmon is taken as the first energy at which ε₁ rises through zero with an ε₂ under 2, or under 5 if that zero is sharp. The strongest peak of energy loss can lie far higher. Over 8 eV ε₁ often grazes zero, so the plasmon can be many eV wide, and another zero could have counted. Its energy hasn't been tested against measurement.", "The remaining notes are on the crystal's structure and ground state.", "Few compounds of Pa have been made, so a missing competing phase is likelier than usual.", "DFT can miss strong correlation in the 5f bands of protactinium, so the real states at the Fermi level may be quite different."], "values": {"unscreened_plasma_energy_of_free_electrons_eV": 5.06, "least_unscreened_plasma_energy_over_polarisations_eV": 4.91, "polarisation_of_plasmon_and_onset": "none, as they are those of the mean ε", "lowest_plasmon_eV": 13.48, "interband_onset_eV": null, "reflectance_percent": {"450 nm": 54, "550 nm": 54, "633 nm": 52, "650 nm": 52}, "permittivity_at_633_nm": {"ε1": 9.9, "ε2": 23}, "interband_ε2": {"0.5 eV": 12, "0.75 eV": 18, "1 eV": 25, "1.25 eV": 30, "1.5 eV": 29, "2 eV": 23, "3 eV": 22, "5 eV": 14}, "colour_CIELAB": {"L*": 78, "a*": -1, "b*": 0, "C*": 1}, "sunlight_absorbed_by_an_opaque_piece_percent": 44, "daylight_through_a_10_nm_film_percent": 17, "width_of_hyperbolic_range_eV": 0.0, "absorption_of_a_small_sphere_in_water_um2_per_um3": {"400 to 700 nm": 9.5, "700 to 1350 nm": 4.2}, "mean_interband_ε2_from_800_to_2500_nm": 23}, "structure": {"cell": {"a": 4.68, "c": 5.664}, "sites": [["Pa", "1a", 0, 0, 0], ["Sc", "2d", "1/3", "2/3", 0.3452], ["Os", "1b", 0, 0, 0.5], ["Os", "2d", "1/3", "2/3", 0.8345]], "relaxed_in": "r²SCAN", "starting_structure": "a calculated one from the Alexandria database"}, "ground_state": {"method": "r²SCAN", "program": "dft", "energy_above_hull_meV_per_atom": 1, "magnetic_order": "none"}, "notes_on_the_results": {"notes": ["The free electrons' plasma energy is 5.06 eV (4.9 across c and 5.4 along c). The mean ε₁ first rises through zero at 0.82 eV, but with an ε₂ of 25 that is too damped to count as a plasmon. The lowest zero that is sharp, or has little loss, is the plasmon at 13.48 eV.", "Up to 8 eV, the mean ε₂ of the transitions between bands has a local peak of 32 at 1.4 eV. It is already over 1 at 0.3 eV, the lowest energy that is looked at, so no onset is given. A clear window, in which it stays under 1 just above the plasmon, is looked for only where the plasmon lies under 5 eV.", "The absorption of a small sphere of it in water has no strong, clear peak between 0.5 and 5 eV, but rises to 36 μm² per μm³ by 5 eV. The sphere's plasmon needs ε₁ near −3.5 and a small ε₂.", "From 3.53 eV to 3.78 eV, ε₁ is negative for one polarisation and positive for another, and that is the widest of several such stretches. But to count as hyperbolic it has to be larger in size than ε₂ in both, and no such range is 0.05 eV wide. Within that stretch it comes nearest at 3.64 eV, where ε is −0.56 + 19i across c and 1.1 + 20i along c."]}, "run_times": {"this_property": ["r²SCAN single point with independent-particle optics (6 atoms, 648 k-points, 112 bands, k·p interpolation between the k-points): 82 s on 4 vCPUs (Intel Xeon)."]}}